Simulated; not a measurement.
{"formula": "Ca5CuAu2", "space_group": "Pbam", "property": "plasma frequency and Fermi velocity", "method": {"name": "r²SCAN", "program": "The DFT code and BoltzTraP2 26.3.1", "known_error": "In our tests on 28 metals, its plasma frequencies missed the measured ones by 13% in the median and were mostly too high, most of all in the magnets Fe and FeSn, at 1.7 and 2.6 times the measured."}, "notes": ["BoltzTraP2 interpolated the bands from 1464 irreducible k-points. The sums over the Fermi surface are at 300 K, without spin–orbit coupling. The plasma frequency is Drude's, unscreened. All electrons are taken to have one mean free path λ, which isn't calculated. Correlations that make electrons heavier are left out."], "structure": {"cell": {"a": 7.982, "b": 12.815, "c": 4.372}, "sites": [["Ca", "2a", 0, 0, 0], ["Ca", "4g", 0.1669, 0.2989, 0], ["Ca", "4h", 0.1746, 0.5943, 0.5], ["Cu", "2c", 0, 0.5, 0], ["Au", "4h", 0.0403, 0.8273, 0.5]], "relaxed_in": "r²SCAN", "starting_structure": "a calculated one from the Alexandria database"}, "values": {"plasma_frequency_eV": 2.94, "rms_fermi_velocity_1e5_m_per_s": 4.25, "resistivity_times_mean_free_path_1e-16_ohm_m2": 25.5, "lowest_plasma_frequency_eV": 2.53, "highest_plasma_frequency_eV": 3.31, "resistivity_times_mean_free_path_along_best_axis_1e-16_ohm_m2": 19.9, "resistivity_times_mean_free_path_along_worst_axis_1e-16_ohm_m2": 34.1}, "ground_state": {"method": "r²SCAN", "program": "dft", "energy_above_hull_meV_per_atom": 66, "magnetic_order": "none"}, "notes_on_the_results": {"notes": ["The plasma frequency is 3.31 eV along c, 2.93 along b and 2.53 along a, with a root mean square of 2.94. On their own k-mesh, these sums have 0.51 states per eV and atom at the Fermi level.", "The resistivity times λ is 19.9 × 10⁻¹⁶ Ω m² along c, 26.4 along b and 34.1 along a, with a harmonic mean of 25.5."]}, "run_times": {"this_property": ["r²SCAN single point with band energies, 10 runs (16 atoms, 135 k-points): from 12 s (bands at 40 k-points) to 52 s (bands at 732 k-points) on 16 vCPUs (AMD EPYC), summing to 6.0 min.", "BoltzTraP2, band interpolation and Boltzmann transport, 5 runs (16 atoms, 9 bands): from 3 s (40 irreducible k-points) to 13 s (1,464 irreducible k-points) on 4 vCPUs (AMD EPYC), summing to 27 s.", "Together these used 99 vCPU-minutes."]}}